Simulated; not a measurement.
{"formula": "Cu2NiSi", "space_group": "P4/mmm", "property": "plasma frequency and Fermi velocity", "method": {"name": "r²SCAN", "program": "The DFT code and BoltzTraP2 26.3.1", "known_error": "In our tests on 28 metals, its plasma frequencies missed the measured ones by 13% in the median and were mostly too high, most of all in the magnets Fe and FeSn, at 1.7 and 2.6 times the measured."}, "notes": ["BoltzTraP2 interpolated the bands from 405 irreducible k-points. The sums over the Fermi surface are at 300 K, without spin–orbit coupling. The plasma frequency is Drude's, unscreened. All electrons are taken to have one mean free path λ, which isn't calculated. Correlations that make electrons heavier are left out."], "structure": {"cell": {"a": 3.478, "c": 3.689}, "sites": [["Cu", "2e", 0, 0.5, 0.5], ["Ni", "1a", 0, 0, 0], ["Si", "1c", 0.5, 0.5, 0]], "relaxed_in": "r²SCAN", "starting_structure": "a calculated one from the Alexandria database"}, "values": {"plasma_frequency_eV": 7.09, "rms_fermi_velocity_1e5_m_per_s": 7.11, "resistivity_times_mean_free_path_1e-16_ohm_m2": 7.12, "lowest_plasma_frequency_eV": 6.37, "highest_plasma_frequency_eV": 7.43, "resistivity_times_mean_free_path_along_best_axis_1e-16_ohm_m2": 6.85, "resistivity_times_mean_free_path_along_worst_axis_1e-16_ohm_m2": 7.74}, "ground_state": {"method": "r²SCAN", "program": "dft", "energy_above_hull_meV_per_atom": 78, "magnetic_order": "none"}, "notes_on_the_results": {"notes": ["The plasma frequency is 7.43 eV in the ab plane and 6.37 along c, with a root mean square of 7.09. On their own k-mesh, these sums have 0.43 states per eV and atom at the Fermi level.", "The resistivity times λ is 6.85 × 10⁻¹⁶ Ω m² in the ab plane and 7.74 along c, with a harmonic mean of 7.12."]}, "run_times": {"this_property": ["r²SCAN single point with band energies, 3 runs (4 atoms, 972 k-points): from 5 s (bands at 164 k-points) to 8 s (bands at 320 k-points) on 4 vCPUs (AMD EPYC), summing to 19 s.", "BoltzTraP2, band interpolation and Boltzmann transport, 2 runs (4 atoms, 3 bands): 7 s (164 irreducible k-points) and 8 s (405 irreducible k-points) on 4 vCPUs (AMD EPYC).", "Together these used 2.3 vCPU-minutes."]}}